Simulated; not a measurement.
{"formula": "CuTi2O5", "space_group": "C2/c", "property": "phonon spectrum", "method": {"name": "harmonic phonons by finite displacements in r²SCAN", "program": "The DFT code for the forces and phonopy 4.13 for the interpolation, with our own scripts for the force constants and sums", "known_error": "In our tests of r²SCAN on magnetic insulators, mostly with a U, the highest optical frequency at Γ, without any longitudinal shift, was typically 1% from the measured one and at worst 35% (17 crystals), and the entropy, which lacks the spins' part, up to 22% too low (4)."}, "notes": ["The force constants are from frozen waves at 6 distinct wavevectors, on a superlattice that is at least 9 Å across.", "The LO–TO splitting is from Born charges and ε∞ found by perturbation theory with PBEsol+U, on the crystal as relaxed in PBEsol+U, with a U of 7 eV on Cu, so the longitudinal modes and the highest frequency are less sure than the rest.", "The optical frequencies at Γ are without the shift of the longitudinal modes.", "On a superlattice under 10 Å across the displacements may be off by 5% or more, since it has few of the long waves on which they rest.", "The sums over the modes are given whether or not the crystal survives to each temperature, and leave out anharmonicity, thermal expansion and the spins' part.", "An instability between the calculated wavevectors could be missed, as could a weak one to a uniform strain.", "The Debye temperature is that of a Debye spectrum with the same mean frequency, and can lie far from the usual one, which rests on the sound waves.", "The dispersion's lines are in the reciprocal axes of the conventional cell, and run from Γ up to the wave that doubles the primitive cell. A point with * is interpolated, which is least sure for the lowest branches, and can make a real mode imaginary. At ζ = 0 the longitudinal modes have their shift for that direction. On a superlattice under 10 Å across, a low mode with * can be off by half or more, as one was in our test of HfVGe.", "Wavevectors q are in the reciprocal axes of the conventional cell.", "The remaining notes are on the crystal's structure and ground state.", "r²SCAN can choose the wrong magnetic order, or give one to a crystal that really has none."], "caution": "The crystal's structure or ground state is in some doubt; see the notes after the results.", "values": {"has_imaginary_modes": false, "highest_frequency_cm-1": 907, "optical_frequencies_at_gamma_cm-1": [125, 137, 153, 155, 164, 167, 197, 201, 203, 214, 216, 226, 235, 245, 268, 276, 282, 300, 307, 316, 355, 360, 365, 392, 396, 418, 426, 428, 440, 444, 467, 471, 480, 514, 530, 548, 555, 566, 575, 578, 610, 612, 701, 782, 796], "highest_longitudinal_frequency_at_gamma_cm-1": 904, "frequencies_at_zone_boundary_cm-1": {"q = (1, 0, 0)": [85, 113, 122, 125, 130, 133, 151, 152, 158, 200, 207, 220, 228, 229, 231, 242, 249, 261, 312, 315, 317, 332, 338, 346, 354, 388, 394, 396, 405, 409, 426, 440, 444, 452, 497, 508, 510, 525, 528, 555, 582, 588, 600, 601, 627, 690, 819, 903], "q = (0, 0, 1/2)": [89, 89, 101, 101, 152, 152, 166, 166, 178, 178, 206, 206, 220, 220, 238, 238, 255, 255, 289, 289, 316, 316, 328, 328, 366, 366, 398, 398, 402, 402, 452, 452, 468, 468, 505, 505, 514, 514, 550, 550, 572, 572, 612, 612, 705, 705, 799, 799], "q = (1, 0, 1/2)": [100, 100, 116, 116, 146, 146, 159, 159, 173, 173, 210, 210, 229, 229, 273, 273, 281, 281, 292, 292, 327, 327, 351, 351, 356, 356, 382, 382, 416, 416, 426, 426, 455, 455, 493, 493, 511, 511, 525, 525, 578, 578, 614, 614, 679, 679, 857, 857], "q = (1/2, 1/2, 0)": [101, 108, 114, 133, 137, 146, 150, 171, 178, 180, 190, 197, 216, 222, 232, 251, 254, 267, 279, 281, 299, 302, 331, 350, 359, 371, 371, 388, 416, 418, 444, 450, 463, 472, 493, 498, 501, 527, 529, 548, 563, 590, 598, 636, 742, 754, 777, 806], "q = (1/2, 1/2, 1/2)": [106, 118, 120, 137, 149, 150, 165, 173, 176, 186, 191, 205, 207, 221, 239, 251, 264, 269, 278, 296, 322, 322, 335, 353, 354, 366, 376, 390, 401, 403, 441, 442, 458, 473, 494, 501, 509, 517, 529, 535, 547, 581, 617, 630, 746, 753, 792, 802]}, "dispersion_cm-1": {"(ζ, 0, 0)": {"ζ = 0": [0, 0, 0, 125, 137, 153, 155, 164, 167, 197, 201, 203, 216, 217, 226, 242, 268, 276, 282, 300, 307, 316, 322, 355, 360, 365, 396, 401, 426, 428, 433, 444, 467, 471, 480, 494, 530, 548, 555, 566, 573, 575, 584, 610, 612, 701, 796, 907], "ζ = 1/2*": [60, 69, 104, 126, 134, 152, 161, 163, 167, 171, 187, 208, 226, 229, 239, 242, 251, 265, 279, 312, 314, 330, 340, 352, 357, 375, 396, 398, 406, 425, 436, 443, 455, 459, 492, 493, 520, 544, 545, 559, 575, 577, 585, 619, 619, 691, 808, 905], "ζ = 1": [85, 113, 122, 125, 130, 133, 151, 152, 158, 200, 207, 220, 228, 229, 231, 242, 249, 261, 312, 315, 317, 332, 338, 346, 354, 388, 394, 396, 405, 409, 426, 440, 444, 452, 497, 508, 510, 525, 528, 555, 582, 588, 600, 601, 627, 690, 819, 903]}, "(0, ζ, 0)": {"ζ = 0": [0, 0, 0, 125, 137, 153, 155, 164, 167, 197, 201, 210, 214, 216, 234, 235, 245, 268, 282, 287, 300, 310, 316, 355, 360, 369, 392, 396, 418, 426, 440, 444, 457, 471, 480, 514, 529, 548, 551, 555, 566, 575, 578, 610, 701, 782, 796, 805], "ζ = 1/2*": [99, 109, 123, 133, 138, 143, 152, 167, 179, 181, 188, 203, 216, 217, 233, 252, 252, 268, 272, 287, 297, 316, 326, 346, 351, 359, 374, 390, 425, 432, 439, 449, 463, 475, 484, 502, 514, 517, 528, 550, 564, 566, 603, 645, 745, 760, 773, 802], "ζ = 1": [85, 113, 122, 125, 130, 133, 151, 152, 158, 200, 207, 220, 228, 229, 231, 242, 249, 261, 312, 315, 317, 332, 338, 346, 354, 388, 394, 396, 405, 409, 426, 440, 444, 452, 497, 508, 510, 525, 528, 555, 582, 588, 600, 601, 627, 690, 819, 903]}, "(0, 0, ζ)": {"ζ = 0": [0, 0, 0, 125, 137, 153, 155, 167, 173, 197, 201, 203, 216, 217, 226, 240, 268, 270, 276, 282, 307, 316, 317, 355, 360, 365, 392, 396, 426, 426, 428, 444, 467, 471, 480, 511, 530, 548, 555, 566, 573, 575, 610, 612, 688, 701, 796, 800], "ζ = 1/4*": [49, 51, 99, 116, 139, 144, 153, 158, 187, 201, 202, 209, 217, 218, 228, 245, 256, 266, 267, 291, 305, 317, 328, 348, 353, 370, 395, 396, 408, 421, 435, 458, 470, 470, 483, 511, 520, 534, 554, 558, 566, 578, 610, 612, 695, 704, 797, 800], "ζ = 1/2": [89, 89, 101, 101, 152, 152, 166, 166, 178, 178, 206, 206, 220, 220, 238, 238, 255, 255, 289, 289, 316, 316, 328, 328, 366, 366, 398, 398, 402, 402, 452, 452, 468, 468, 505, 505, 514, 514, 550, 550, 572, 572, 612, 612, 705, 705, 799, 799]}}, "density_of_states": {"bin_width_cm-1": 50, "percent_of_modes": [0, 2, 9, 11, 10, 8, 8, 9, 7, 8, 9, 5, 4, 1, 2, 2, 2, 1, 0]}, "mean_frequency_cm-1": 371, "mean_frequency_by_element_cm-1": {"Cu": 193, "Ti": 310, "O": 431}, "debye_temperature_of_the_mean_frequency_K": 712, "widest_gap_cm-1": 0, "zero_point_energy_meV_per_atom": 69.0, "vibrational_free_energy_meV_per_atom": {"50 K": 69, "100 K": 68, "200 K": 60, "298 K": 46, "600 K": -35, "1000 K": -197}, "vibrational_entropy_J_per_K_mol_atoms": {"50 K": 0.7, "100 K": 3.6, "200 K": 11.0, "298 K": 17.7, "600 K": 32.5, "1000 K": 44.7}, "isochoric_heat_capacity_J_per_K_mol_atoms": {"50 K": 2.0, "100 K": 6.9, "200 K": 14.7, "298 K": 18.8, "600 K": 23.0, "1000 K": 24.2}, "isochoric_specific_heat_at_298_K_J_per_g_K": 0.629, "mean_on_site_force_constant_N_per_m": {"Cu": 170, "Ti": 357, "O": 206}, "rms_displacement_along_one_axis_at_298_K_Å": {"Cu": 0.074, "Ti": 0.07, "O": 0.08}, "rms_displacement_along_one_axis_at_0_K_Å": {"Cu": 0.041, "Ti": 0.04, "O": 0.056}, "rms_displacement_by_axis_at_298_K_Å": {"Cu": {"a": 0.086, "b": 0.065, "c": 0.067}, "Ti": {"a": 0.067, "b": 0.073, "c": 0.067}, "O": {"a": 0.085, "b": 0.076, "c": 0.078}}}, "structure": {"cell": {"a": 10.353, "b": 4.993, "c": 6.898, "beta": 108.91}, "sites": [["Cu", "4a", 0, 0, 0], ["Ti", "8f", 0.1349, 0.4805, 0.2239], ["O", "4e", 0, 0.1934, 0.25], ["O", "8f", 0.0813, 0.3493, 0.9429], ["O", "8f", 0.206, 0.1915, 0.6669]], "relaxed_in": "r²SCAN", "starting_structure": "a calculated one from the Open Quantum Materials Database"}, "ground_state": {"method": "r²SCAN", "program": "dft", "energy_above_hull_meV_per_atom": 62, "magnetic_order": "antiferromagnetic"}, "notes_on_the_results": {"notes": ["The zone's boundary is listed only where a wave doubles the cell. The softest mode there has 46% of its kinetic energy on Ti, 35% on Cu and 19% on O, and moves the atoms mostly along c.", "The spectrum has no gap wider than 6 cm⁻¹.", "The forces are those of its calculated antiferromagnetic order at 0 K.", "The remaining notes are on the crystal's structure and ground state.", "Without a U, the gap in r²SCAN of a compound with moments on an open d shell can be several times too narrow."]}, "run_times": {"this_property": ["r²SCAN single point, 120 runs (spin-polarised): from 22 s (16 atoms, 192 k-points) to 96 s (32 atoms, 96 k-points) on 16 vCPUs (AMD EPYC), summing to 2.1 h.", "PBEsol+U single point, 4 runs (16 atoms, spin-polarised): from 9 s (30 k-points, light settings) to 19 s (72 k-points) on 4 vCPUs (AMD EPYC), summing to 53 s.", "PBEsol+U single point (16 atoms, 240 k-points, spin-polarised): 21 s on 16 vCPUs (AMD EPYC).", "PBEsol+U search for the lowest filling of the orbitals, 2 runs (16 atoms, 15 k-points, spin-polarised, light settings): 7 to 15 s each on 4 vCPUs (AMD EPYC).", "PBEsol+U relaxation (16 atoms, 72 k-points, spin-polarised, 6 steps): 18 s on 16 vCPUs (AMD EPYC).", "PBEsol+U single point with band energies, 2 runs (16 atoms, 240 k-points, spin-polarised): 24 s (bands at 88 k-points) and 26 s (bands at 197 k-points) on 16 vCPUs (AMD EPYC).", "PBEsol+U DFPT permittivity and Born charges with their ground state (16 atoms, 98 k-points, further k-points of its own for the field's response, spin-polarised): 58 s on 16 vCPUs (AMD EPYC).", "phonopy, phonon spectrum and thermal properties from given force constants (16 atoms): 13 s on 4 vCPUs (Intel Xeon).", "phonopy, phonon density of states from given force constants (16 atoms): 7 s on 4 vCPUs (Intel Xeon).", "phonopy, phonon dispersion from given force constants (16 atoms): 2 s on 4 vCPUs (Intel Xeon).", "Together these used 34 vCPU-hours."]}}